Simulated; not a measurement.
{"formula": "Cu2MoO4", "space_group": "Fddd", "property": "point defect", "of": {"defect": "F on O's site"}, "method": {"name": "r²SCAN supercell at one k-point, searched from several starting structures in PBEsol, corrected for its size, and set against HSE06's band edges", "program": "VASP 6.6.1, with our DFT code for the band edges and the permittivity, and pydefect 0.10.1 for the correction"}, "notes": ["Charges from +1 to −3 were calculated, in a supercell of 70 atoms whose images lie 9.9 Å apart. There, at one mean-value k-point, away from Γ, VASP relaxed 22 defect structures with PBEsol, and then, with r²SCAN, the best at each charge that the defect held. A relaxation stops, often at its first step in the second functional, once it is predicted to gain under 4 meV more in the first or 8 meV in the second, and that gain is counted. One that runs out of steps may have up to 50 meV left. The size correction (after Kumagai and Oba) uses a static permittivity of 7.4 to 9.7 by axis.", "The remaining notes are on the crystal's structure and ground state.", "r²SCAN binds monovalent Cu in oxides too weakly against divalent Cu and the metal, by about 0.1 eV for each Cu atom in our test against measurement. So it makes Cu₂O unstable against CuO and Cu, though the real one is stable.", "r²SCAN puts Cu's and Ag's filled d levels too high, so such a compound's gap is typically 0.8 to 1.5 eV too narrow, and can close."], "caution": "Some of these results are doubtful; see the notes after them.", "values": {"stable_charges": null, "transition_levels": null, "formation_energy_with_fermi_level_at_valence_band_top_eV": null, "formation_energy_with_fermi_level_in_mid_gap_eV": null}, "structure": {"origin_choice": 2, "cell": {"a": 8.917, "b": 9.26, "c": 9.949}, "sites": [["Cu", "16g", 0.125, 0.125, 0.4927], ["Mo", "8a", 0.125, 0.125, 0.125], ["O", "32h", -0.0133, 0.267, 0.4833]], "relaxed_in": "r²SCAN", "starting_structure": "a calculated one from the Open Quantum Materials Database"}, "ground_state": {"method": "r²SCAN", "program": "our DFT code", "energy_above_hull_meV_per_atom": 52, "magnetic_order": "none"}, "notes_on_the_results": {"notes": ["The band edges are HSE06's, by our DFT code, 2.5 eV apart. Aligned by the mean electrostatic potential, HSE06's valence-band top lies 0.66 eV below r²SCAN's, and its conduction-band bottom 0.26 eV above r²SCAN's, whose gap is 1.62 eV with the supercell's settings. Unless it is said below, a deep level stays put while those edges move, so its depth changes by that edge's shift.", "The defect's levels aren't settled, since at a charge of +1 the whole cell rearranged. Started from the same rearrangement, the perfect supercell gains nothing that matters in PBEsol, so the rearrangement is the defect's own, and reaches too far for this cell.", "The study goes on without counting those runs of the defect, so none of the numbers below is settled. As the Fermi level rises through the gap, the defect's charge goes from +1 to 0, then −1, then −3. (+1/0) lies 1.08 eV above the valence-band top and 1.46 eV below the conduction-band bottom. (0/−1) lies 1.77 eV above the valence-band top and 0.77 eV below the conduction-band bottom. (−1/−3) lies 2.46 eV above the valence-band top and 0.07 eV below the conduction-band bottom. It takes more than one electron at once, but there the charge −2 lies 0.00 eV higher, so near that a negative U isn't shown.", "At a charge of +1, it has 1 Mo at 1.92 Å and 1 Cu at 1.94 Å, where O had 1 Mo at 1.78 Å and 1 Cu at 1.81 Å. At a charge of 0, with one unpaired electron and 78% of the atoms' spin on one Mo, it has 1 Cu at 1.89 Å and 1 Mo at 2.03 Å, where O had 1 Mo at 1.78 Å and 1 Cu at 1.81 Å, and lies 0.3 Å off the site. At a charge of −1, it has 2 Mo at 2.08 to 2.24 Å, 1 Cu at 2.40 Å and 2 O at 2.46 Å, where O had 1 Mo at 1.78 Å and 1 Cu at 1.81 Å (of which 1 Cu is now 3.05 Å away), and lies 2.1 Å off the site, and one Cu atom has moved 1.4 Å towards the defect's site. At a charge of −3, it has 2 Mo at 2.11 to 2.24 Å, 1 Cu at 2.38 Å and 3 O at 2.46 to 2.57 Å, where O had 1 Mo at 1.78 Å and 1 Cu at 1.81 Å (of which 1 Cu is now 3.17 Å away), and lies 2.5 Å off the site, and 3 Cu atoms have moved 1.2 to 1.5 Å off their sites.", "Formation energy, not settled: 1.86 eV with the Fermi level in mid-gap (0.78 eV at the valence-band top and 0.95 eV at the conduction-band bottom), under the conditions of growth that favour the defect most, with chemical potentials, counted from the elements at 0 K, of −2.81 eV for F and −1.58 eV for O, in equilibrium with elemental Cu, solid CuMoO₄ from the Materials Project, solid Mo₄O₁₁ from OQMD and solid CuMoO₃F₂ from OQMD. These energies put the crystal 52 meV per atom above its competing phases of other formulas, so it is taken as level with them, which narrows the chemical potentials' range or fixes them.", "At a charge of +1 the defect can capture an electron from the conduction-band bottom, which frees 1.46 eV. Its luminescence isn't settled, since its levels aren't, so these numbers are only for information. The atoms then move, by 6.5 amu^½ Å in mass-weighted distance, and give 0.74 eV to phonons, so the emission peaks at 0.72 eV. Of that relaxation, 0.09 eV is the correction for the cell's size, mostly for the ions' polarisation beyond it. The motion and its forces are only those within the cell. By the forces that set off that motion, the phonons' mean energy is 50 meV, and so the Huang–Rhys factor is 15. That makes the band 0.45 eV wide at half its height in the cold, and 0.52 eV at 300 K. The two states' parabolas cross 0.18 eV up, which is the classical barrier to capture without light. Any error in HSE06's gap passes into these energies.", "At a charge of +1 and −3 at least one starting structure didn't settle, or rearranged the whole cell, and is left out. That near the conduction-band bottom, and at so high a charge, (−1/−3) may not lie in the gap at all, given the error of the correction for the cell's size.", "These further numbers aren't settled. Another state at a charge of +1 isn't counted, since the whole cell rearranged. If it is counted, then by r²SCAN's own states, at +1, 0, −1, −2 and −3, (+1/0) lies 1.09 eV below the conduction-band bottom. The formation energy in mid-gap is then 1.68 eV, under the conditions of growth that favour the defect most.", "At a charge of −1 and −3 it has moved so far that it is really an interstitial beside a vacancy. Only the nearest neighbours are listed, so longer bonds may be left out.", "The remaining notes are on the crystal's structure and ground state.", "The crystal's relaxation moved far from the starting structure."], "on_the_method": {"known_error": "Twenty donors' levels were 0.15 eV from measured ones on average, but the seven deeper than 0.1 eV were 0.4 off and the worst 1.4; formation energies were 0.5 eV off for Schottky and Frenkel pairs, nearly all in halides, and a like calculation of neutral oxygen vacancies was 0.8 eV off."}}, "run_times": {"this_property": ["Our DFT code, r²SCAN single point (14 atoms, 4×4×4 k-mesh): 17 s on 4 vCPUs (Intel Xeon Platinum 8259CL).", "Our DFT code, HSE06 single point with band energies (14 atoms, 4×4×4 k-mesh, bands at 2 k-points): 68 s on 16 vCPUs (AMD EPYC).", "Our DFT code, r²SCAN single point with band energies (14 atoms, 5×5×5 k-mesh, bands at 4 k-points): 36 s on 4 vCPUs (AMD EPYC 7R43).", "Our DFT code, r²SCAN DFPT Γ-point phonons, permittivity and Born charges with their ground state (14 atoms, 75 k-points, further k-points of its own for the field's response): 2.5 min on 4 vCPUs (Intel Xeon 6975P-C).", "pydefect, finite-size charge corrections, 26 runs: 2 to 3 s each on 4 vCPUs, summing to 55 s.", "Its runs, timed or not, include those on the perfect crystal, and any on an element, but not those behind its hull of competing phases."]}}